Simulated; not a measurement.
{"material": "amorphous Al₇₀Ta₂₁La₉ oxide", "family": "amorphous high-κ oxides", "design": {"base": "Al", "second": "La", "second_percent": 9, "third": "Ta", "third_percent": 21, "fourth": null, "fourth_percent": 0, "nitrogen": 0}, "nominal_atomic_percent": {"Al": 25.83, "La": 3.32, "O": 63.1, "Ta": 7.75}, "method": "One cell of this glass, which learned potentials quenched from the melt and DFT then relaxed. One cell's values scatter about the glass's. Springs kept the hot anions from pairing. So fast a quench leaves more disorder than a real glass has, and the composition may really crystallise or unmix. VASP then calculated the cells in r²SCAN+rVV10 at one k-point, without spin. A cell counts as relaxed if no force is over 0.15 eV/Å. A learned potential proposes how the ions follow a strain or a field, and directions in which it slides are pinned. That can leave one cell's modulus a fifth too high. The moduli are Voigt's averages, an upper bound. Neighbours are counted within 1.32 times the cation's usual distance to its three nearest anions, and their means are over the cations. The mean bond length averages each kind of bond's median. The formation energy is from the elements' crystals and molecules, whose runs had their own cutoff and k-meshes, with no correction. The electrons' responses are plain r²SCAN's. The spectrum is of independent electrons on a finer mesh, with the empty bands raised by HSE06's shift. Tauc's line is fitted where α is 30,000 to 200,000 per cm, and no gap is given where it ends well below the cells' lowest transitions. The index is at 633 nm, from ε∞ in a finite field, with that spectrum's dispersion.", "check_against_measurements": {"summary": "Against measurements on dense films and bulk glasses of oxides and oxynitrides, this method's mean error, and its root-mean-square error in a change, were: density 1% low and 5% (45 cases); Young's modulus 18% low and 21% (29 cases); index 1% high and 3% (34 cases); dielectric constant κ 3% low and 37% (76 cases); Tauc gap 13% low and 23% (31 cases, and 1 with no value). Over amorphous materials of all sorts, they were 1% high and 2% for 50 bond lengths, and 1% high and 13% for 53 coordination numbers. No formation energy or thermal conductivity was compared.", "properties": {"density": {"bar": "met", "least_change_taken_as_resolved": "12%"}, "Young's modulus": {"bar": "missed, with an error in a change of 21% (23% among films), against a bar of 11% and 64% for predicting no change", "least_change_taken_as_resolved": "26%"}, "refractive index": {"bar": "missed, with an error in a change of 4.1% among films, against a bar of 3.5% and 19% for predicting no change", "least_change_taken_as_resolved": "7%"}, "dielectric constant κ": {"bar": "missed, with an error in a change of 37% (45% among films), against a bar of 15% and 90% for predicting no change", "least_change_taken_as_resolved": "57%"}, "Tauc gap": {"bar": "missed, with an error in a change of 23%, against a bar of 9% and 39% for predicting no change", "least_change_taken_as_resolved": "26%"}, "mean bond length": {"bar": "missed, with an error in a change of 2.7% among films, against a bar of 2% and 22% for predicting no change", "least_change_taken_as_resolved": "4%"}, "mean coordination number": {"bar": "missed, with an error in a change of 13% (15% among films), against a bar of 10% and 69% for predicting no change", "least_change_taken_as_resolved": "17%"}}}, "atoms_in_the_cell": {"Al": 25, "La": 4, "O": 61, "Ta": 7}, "density_g_per_cm3": 4.972, "youngs_modulus_gpa": 143.807, "mean_coordination": 5.25, "mean_bond_length_angstrom": 1.961, "formation_energy_ev_per_atom": -3.267, "static_dielectric_constant": 11.681, "refractive_index": 1.83, "tauc_gap_ev": 5.475, "bulk_modulus_gpa": 119.156, "shear_modulus_gpa": 55.359, "electronic_dielectric_constant": 3.27, "hse06_gap_between_levels_at_gamma_ev": 5.071, "failures": [], "structure_from_the_learned_potential": {"cubic_cell_side_angstrom": 10.508, "positions_angstrom": {"Al": [[9.564, 1.562, 9.882], [5.759, 0.251, 6.638], [7.949, 2.176, 7.433], [5.76, 7.649, 5.646], [1.251, 1.386, 1.882], [3.547, 1.983, 5.973], [6.947, 8.043, 8.425], [8.989, 4.384, 4.153], [2.919, 4.351, 8.17], [1.213, 0.593, 4.929], [1.065, 3.089, 9.818], [5.59, 3.127, 8.023], [6.456, 0.254, 9.49], [0.506, 2.262, 7.25], [0.51, 5.172, 6.76], [1.238, 7.329, 4.37], [7.747, 5.345, 7.142], [5.637, 8.132, 0.778], [7.043, 5.638, 1.698], [3.334, 6.32, 5.627], [10.008, 5.141, 1.277], [8.858, 4.628, 9.443], [8.482, 9.227, 0.068], [7.156, 8.797, 2.816], [5.666, 5.391, 9.753]], "La": [[0.236, 8.43, 8.274], [2.65, 6.278, 1.476], [4.656, 0.377, 3.198], [5.724, 3.85, 4.321]], "O": [[7.041, 7.358, 1.658], [0.197, 4.177, 5.273], [4.988, 6.126, 5.043], [0.031, 4.456, 10.248], [7.461, 4.935, 3.211], [7.019, 7.066, 6.883], [6.366, 1.568, 8.175], [2.916, 1.467, 1.341], [4.128, 5.541, 8.81], [3.283, 3.323, 4.643], [8.435, 5.557, 5.454], [10.224, 4.505, 2.889], [3.988, 0.533, 7.097], [2.647, 9.027, 8.301], [7.238, 7.963, 4.434], [9.471, 5.337, 7.819], [10.036, 7.871, 3.837], [8.65, 2.86, 9.035], [6.926, 3.685, 6.875], [0.28, 6.835, 5.97], [5.421, 3.567, 9.708], [6.195, 9.615, 8.08], [5.405, 5.452, 1.013], [1.966, 6.785, 9.443], [8.331, 0.378, 9.82], [2.797, 3.412, 9.87], [2.187, 4.085, 2.08], [2.365, 5.49, 6.841], [9.451, 2.069, 6.552], [8.201, 2.776, 4.25], [1.783, 7.952, 2.753], [10.037, 0.199, 4.527], [7.255, 0.049, 3.538], [1.129, 3.792, 7.969], [4.021, 3.244, 7.264], [1.725, 1.859, 6.124], [2.682, 7.928, 5.206], [0.512, 1.538, 8.86], [5.745, 7.267, 9.518], [5.259, 1.666, 5.297], [5.157, 2.728, 2.211], [5.146, 1.043, 10.45], [7.496, 0.658, 6.304], [9.061, 8.773, 6.609], [1.14, 1.974, 3.555], [7.217, 5.25, 8.86], [6.665, 9.425, 0.154], [5.385, 8.944, 2.413], [2.938, 0.163, 4.707], [8.353, 5.056, 0.656], [5.181, 9.37, 5.517], [0.202, 6.733, 1.259], [1.274, 9.797, 6.333], [10.394, 9.166, 0.035], [0.159, 2.075, 0.69], [2.191, 5.773, 4.168], [3.879, 8.028, 0.322], [8.725, 9.142, 1.9], [4.263, 7.622, 7.035], [0.927, 10.251, 2.242], [8.499, 8.082, 9.211]], "Ta": [[8.401, 0.975, 4.692], [4.304, 2.538, 0.559], [8.897, 7.5, 5.358], [3.154, 9.412, 6.417], [1.624, 3.851, 3.853], [3.61, 7.493, 8.985], [0.113, 8.629, 1.881]]}}, "structure_relaxed_by_dft": {"cubic_cell_side_angstrom": 10.507, "positions_angstrom": {"Al": [[9.564, 1.557, 9.892], [5.761, 0.256, 6.636], [7.954, 2.167, 7.441], [5.772, 7.65, 5.633], [1.26, 1.384, 1.882], [3.547, 1.974, 5.958], [6.943, 8.037, 8.426], [8.998, 4.378, 4.157], [2.919, 4.351, 8.158], [1.214, 0.603, 4.935], [1.066, 3.097, 9.82], [5.587, 3.12, 8.012], [6.449, 0.253, 9.487], [0.508, 2.266, 7.252], [0.511, 5.17, 6.759], [1.229, 7.33, 4.365], [7.749, 5.342, 7.144], [5.631, 8.129, 0.786], [7.03, 5.629, 1.699], [3.334, 6.345, 5.639], [9.999, 5.149, 1.273], [8.854, 4.628, 9.442], [8.474, 9.226, 0.069], [7.155, 8.795, 2.823], [5.664, 5.386, 9.741]], "La": [[0.233, 8.431, 8.291], [2.641, 6.277, 1.455], [4.663, 0.388, 3.19], [5.737, 3.858, 4.352]], "O": [[7.03, 7.35, 1.663], [0.189, 4.171, 5.273], [4.983, 6.133, 5.029], [0.03, 4.465, 10.244], [7.464, 4.933, 3.213], [7.017, 7.062, 6.881], [6.362, 1.561, 8.166], [2.928, 1.472, 1.351], [4.132, 5.536, 8.792], [3.295, 3.315, 4.629], [8.426, 5.544, 5.458], [10.228, 4.533, 2.891], [3.989, 0.539, 7.106], [2.661, 9.025, 8.309], [7.243, 7.958, 4.431], [9.473, 5.334, 7.815], [10.025, 7.864, 3.828], [8.651, 2.859, 9.036], [6.929, 3.68, 6.875], [0.278, 6.828, 5.958], [5.429, 3.562, 9.699], [6.184, 9.606, 8.078], [5.385, 5.451, 1.004], [1.97, 6.769, 9.447], [8.321, 0.378, 9.811], [2.803, 3.421, 9.864], [2.174, 4.09, 2.068], [2.359, 5.498, 6.842], [9.453, 2.047, 6.554], [8.214, 2.774, 4.257], [1.77, 7.936, 2.746], [10.045, 0.179, 4.528], [7.257, 0.045, 3.544], [1.132, 3.795, 7.97], [4.023, 3.246, 7.248], [1.728, 1.877, 6.125], [2.67, 7.941, 5.192], [0.51, 1.548, 8.862], [5.732, 7.262, 9.509], [5.275, 1.661, 5.308], [5.166, 2.743, 2.22], [5.158, 1.046, 10.458], [7.503, 0.638, 6.313], [9.06, 8.755, 6.629], [1.137, 1.975, 3.554], [7.216, 5.253, 8.856], [6.655, 9.413, 0.142], [5.386, 8.947, 2.419], [2.956, 0.206, 4.731], [8.342, 5.055, 0.653], [5.184, 9.367, 5.52], [0.178, 6.749, 1.231], [1.278, 9.806, 6.334], [10.379, 9.191, 0.031], [0.162, 2.079, 0.698], [2.193, 5.772, 4.179], [3.878, 8.027, 0.327], [8.712, 9.142, 1.899], [4.251, 7.609, 7.014], [0.937, 10.248, 2.244], [8.492, 8.069, 9.219]], "Ta": [[8.414, 0.971, 4.705], [4.312, 2.553, 0.562], [8.901, 7.482, 5.367], [3.162, 9.413, 6.42], [1.627, 3.856, 3.858], [3.619, 7.489, 8.983], [0.105, 8.63, 1.882]]}}, "run_times": ["melt and quench on the learned potential PET-MAD-S 1.6 (with VASP's single points, to correct its pressure), 6 runs (97 to 103 atoms): 3,765 to 4,231 s each on 4 vCPUs (Intel Xeon).", "r²SCAN+rVV10 relaxation in VASP, 6 runs (97 to 103 atoms): 319 to 1,975 s each on 16 vCPUs (AMD EPYC).", "r²SCAN response to a field in VASP, 4 runs (97 to 103 atoms): 877 to 3,168 s each on 16 vCPUs (AMD EPYC, Intel Xeon).", "r²SCAN+rVV10 force constants in VASP, 4 runs (97 to 103 atoms): 534 to 998 s each on 16 vCPUs (AMD EPYC, Intel Xeon).", "r²SCAN+rVV10 elastic constants in VASP, 6 runs (97 to 103 atoms): 874 to 1,215 s each on 16 vCPUs (AMD EPYC, Intel Xeon).", "HSE06 levels in VASP, 4 runs (97 to 103 atoms): 163 to 229 s each on 16 vCPUs (AMD EPYC).", "r²SCAN optical spectrum in VASP, 4 runs (97 to 103 atoms): 595 to 933 s each on 16 vCPUs (AMD EPYC, Intel Xeon)."]}